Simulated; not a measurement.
{"series": "Permittivity and gap: perovskite SrTiO₃ with 4 Ba for Sr in 8 formula units, with its cations in a quasi-random order, as a (001) film clamped to the lattice of an electrode", "what_changes": "the electrode", "about": "These values are gathered from the members' own records, and the series may have further members that aren't given here. A pair of members is compared in the methods that have both. The methods disagree on it if two put it in opposite orders, each by more than any stated margin, and it's otherwise too close to tell if one is within that margin. Signs are counted likewise. A percentage is null where the mean size is within the margin. Agreement between methods doesn't show that they're right.", "quantities": [{"quantity": "1000 over the static permittivity normal to the film", "methods_and_checks": ["DFT in VASP at 0 K, in small ordered cells, from structures that the learned potential PET-MAD proposed. Each functional has its own relaxations. A ferroelectric cell's permittivity is that of one frozen domain. So a dopant or strain that makes it more polar can lower it here, and yet raise it at room temperature, by bringing the Curie point nearer. No such permittivity has a check against measurements. Of the checks against measurements that bear on such cells, r²SCAN+rVV10 passed 2 and missed 4, as the members' records say. It missed the check of changes with doping and alloying. A doped cell is one arrangement in one shape of cell, either of which can decide the sign of a change. Undoped SrTiO₃ is slightly ferroelectric here in r²SCAN+rVV10 and PBEsol, but not in the LDA, so a change that undoes this can raise its permittivity. The real crystal isn't polar even when cold, because of its ions' quantum motion, which is left out here."], "members": [{"member": "LaNiO₃", "note": "As the cell repeats, its added Ba atoms form an endless network of sites under 4 Å apart. By formal charges, its ions' shifts give a polarisation in µC/cm² of 42.2 in r²SCAN+rVV10, 47.6 in PBEsol and 41.8 in the LDA. Its own record lists a doubt.", "r²SCAN+rVV10": 52.1, "PBEsol": 53.7, "LDA": 47.4}, {"member": "SrMoO₃", "note": "As the cell repeats, its added Ba atoms form an endless network of sites under 4 Å apart. By formal charges, its ions' shifts give a polarisation in µC/cm² of 18.5 in r²SCAN+rVV10, 19.2 in PBEsol and 14.9 in the LDA. Its own record lists a doubt.", "r²SCAN+rVV10": 4.6, "PBEsol": 4.5, "LDA": 1.7}, {"member": "SrRuO₃", "note": "As the cell repeats, its added Ba atoms form an endless network of sites under 4 Å apart. By formal charges, its ions' shifts give a polarisation in µC/cm² of 19.6 in r²SCAN+rVV10, 20.8 in PBEsol and 16.4 in the LDA. Its own record lists a doubt.", "r²SCAN+rVV10": 26.4, "PBEsol": 25.1, "LDA": 17.6}, {"member": "SrVO₃", "note": "As the cell repeats, its added Ba atoms form an endless network of sites under 4 Å apart. By formal charges, its ions' shifts give a polarisation in µC/cm² of 37.9 in r²SCAN+rVV10, 41.5 in PBEsol and 35.2 in the LDA. Its own record lists a doubt.", "r²SCAN+rVV10": 48.0, "PBEsol": 47.7, "LDA": 39.9}], "agreement": {"margin": 0.5, "all methods": {"on_each_member's_sign": {"agree": 4, "disagree": 0}, "on_each_pair's_order": {"agree": 6, "disagree": 0}}, "PBEsol against r²SCAN+rVV10": {"on_each_member's_sign": {"agree": 4, "disagree": 0}, "on_each_pair's_order": {"agree": 6, "disagree": 0}, "mean_difference": -0.025, "mean_absolute_difference_as_percent_of_the_mean_size": 2.5, "mean_absolute_difference_in_changes_between_members_as_percent_of_their_mean_size": 5.4}, "LDA against r²SCAN+rVV10": {"on_each_member's_sign": {"agree": 4, "disagree": 0}, "on_each_pair's_order": {"agree": 6, "disagree": 0}, "mean_difference": -6.12, "mean_absolute_difference_as_percent_of_the_mean_size": 18.7, "mean_absolute_difference_in_changes_between_members_as_percent_of_their_mean_size": 12.9}}}, {"quantity": "1000 over the mean static permittivity", "methods_and_checks": ["DFT in VASP at 0 K, in small ordered cells, from structures that the learned potential PET-MAD proposed. Each functional has its own relaxations. A ferroelectric cell's permittivity is that of one frozen domain. So a dopant or strain that makes it more polar can lower it here, and yet raise it at room temperature, by bringing the Curie point nearer. No such permittivity has a check against measurements. Of the checks against measurements that bear on such cells, r²SCAN+rVV10 passed 2 and missed 4, as the members' records say. It missed the check of changes with doping and alloying. A doped cell is one arrangement in one shape of cell, either of which can decide the sign of a change. Undoped SrTiO₃ is slightly ferroelectric here in r²SCAN+rVV10 and PBEsol, but not in the LDA, so a change that undoes this can raise its permittivity. The real crystal isn't polar even when cold, because of its ions' quantum motion, which is left out here."], "members": [{"member": "LaNiO₃", "note": "As the cell repeats, its added Ba atoms form an endless network of sites under 4 Å apart. By formal charges, its ions' shifts give a polarisation in µC/cm² of 42.2 in r²SCAN+rVV10, 47.6 in PBEsol and 41.8 in the LDA. Its own record lists a doubt.", "r²SCAN+rVV10": 26.6, "PBEsol": 27.0, "LDA": 27.5}, {"member": "SrMoO₃", "note": "As the cell repeats, its added Ba atoms form an endless network of sites under 4 Å apart. By formal charges, its ions' shifts give a polarisation in µC/cm² of 18.5 in r²SCAN+rVV10, 19.2 in PBEsol and 14.9 in the LDA. Its own record lists a doubt.", "r²SCAN+rVV10": 7.8, "PBEsol": 7.4, "LDA": 3.7}, {"member": "SrRuO₃", "note": "As the cell repeats, its added Ba atoms form an endless network of sites under 4 Å apart. By formal charges, its ions' shifts give a polarisation in µC/cm² of 19.6 in r²SCAN+rVV10, 20.8 in PBEsol and 16.4 in the LDA. Its own record lists a doubt.", "r²SCAN+rVV10": 3.4, "PBEsol": 3.3, "LDA": 6.3}, {"member": "SrVO₃", "note": "As the cell repeats, its added Ba atoms form an endless network of sites under 4 Å apart. By formal charges, its ions' shifts give a polarisation in µC/cm² of 37.9 in r²SCAN+rVV10, 41.5 in PBEsol and 35.2 in the LDA. Its own record lists a doubt.", "r²SCAN+rVV10": 23.7, "PBEsol": 23.3, "LDA": 23.3}], "agreement": {"margin": 0.4, "all methods": {"on_each_member's_sign": {"agree": 4, "disagree": 0}, "on_each_pair's_order": {"agree": 5, "disagree": 1}}, "PBEsol against r²SCAN+rVV10": {"on_each_member's_sign": {"agree": 4, "disagree": 0}, "on_each_pair's_order": {"agree": 6, "disagree": 0}, "mean_difference": -0.125, "mean_absolute_difference_as_percent_of_the_mean_size": 2.1, "mean_absolute_difference_in_changes_between_members_as_percent_of_their_mean_size": 3.2}, "LDA against r²SCAN+rVV10": {"on_each_member's_sign": {"agree": 4, "disagree": 0}, "on_each_pair's_order": {"agree": 5, "disagree": 1}, "mean_difference": -0.175, "mean_absolute_difference_as_percent_of_the_mean_size": 13.5, "mean_absolute_difference_in_changes_between_members_as_percent_of_their_mean_size": 26.1}}}, {"quantity": "the permittivity between fields of ±1 MV/cm normal to the film", "methods_and_checks": ["DFT in VASP at 0 K, in small ordered cells, from structures that the learned potential PET-MAD proposed. Each functional has its own relaxations. Of the checks against measurements that bear on such cells, r²SCAN+rVV10 passed none and missed 1, as the members' records say. A doped cell is one arrangement in one shape of cell, either of which can decide the sign of a change."], "members": [{"member": "LaNiO₃", "note": "As the cell repeats, its added Ba atoms form an endless network of sites under 4 Å apart. Its own record lists a doubt.", "r²SCAN+rVV10": 19.2, "PBEsol": 18.6, "LDA": 21.2}, {"member": "SrMoO₃", "note": "As the cell repeats, its added Ba atoms form an endless network of sites under 4 Å apart. The field switches it in r²SCAN+rVV10 and PBEsol. Its own record lists a doubt.", "r²SCAN+rVV10": 239.0, "PBEsol": 248.0, "LDA": 202.0}, {"member": "SrRuO₃", "note": "As the cell repeats, its added Ba atoms form an endless network of sites under 4 Å apart. Its own record lists a doubt.", "r²SCAN+rVV10": 38.1, "PBEsol": 40.0, "LDA": 61.7}, {"member": "SrVO₃", "note": "As the cell repeats, its added Ba atoms form an endless network of sites under 4 Å apart. Its own record lists a doubt.", "r²SCAN+rVV10": 20.8, "PBEsol": 21.0, "LDA": 25.2}], "agreement": {"margin": 6.1, "all methods": {"on_each_member's_sign": {"agree": 4, "disagree": 0}, "on_each_pair's_order": {"agree": 5, "disagree": 0, "too_close_to_tell": 1}}, "PBEsol against r²SCAN+rVV10": {"on_each_member's_sign": {"agree": 4, "disagree": 0}, "on_each_pair's_order": {"agree": 5, "disagree": 0, "too_close_to_tell": 1}, "mean_difference": 2.62, "mean_absolute_difference_as_percent_of_the_mean_size": 3.7, "mean_absolute_difference_in_changes_between_members_as_percent_of_their_mean_size": 4.5}, "LDA against r²SCAN+rVV10": {"on_each_member's_sign": {"agree": 4, "disagree": 0}, "on_each_pair's_order": {"agree": 5, "disagree": 0, "too_close_to_tell": 1}, "mean_difference": -1.75, "mean_absolute_difference_as_percent_of_the_mean_size": 21.1, "mean_absolute_difference_in_changes_between_members_as_percent_of_their_mean_size": 27.2}}}, {"quantity": "the gap, in eV", "methods_and_checks": ["DFT in VASP at 0 K, in small ordered cells, from structures that the learned potential PET-MAD proposed. Each functional has its own relaxations, but for the hybrids and any G₀W₀, which are on the r²SCAN+rVV10 structures. Of the checks against measurements that bear on such cells, HSE06 passed 1 and missed none, as the members' records say. A doped cell is one arrangement in one shape of cell, either of which can decide the sign of a change."], "members": [{"member": "LaNiO₃", "note": "As the cell repeats, its added Ba atoms form an endless network of sites under 4 Å apart. Its own record lists a doubt.", "r²SCAN+rVV10": 2.37, "PBEsol": 1.97, "LDA": 1.94, "HSE06": 3.53, "dielectric-dependent hybrid": 3.59}, {"member": "SrMoO₃", "note": "As the cell repeats, its added Ba atoms form an endless network of sites under 4 Å apart. Its own record lists a doubt.", "r²SCAN+rVV10": 2.48, "PBEsol": 2.08, "LDA": 1.94, "HSE06": 3.59, "dielectric-dependent hybrid": 3.55}, {"member": "SrRuO₃", "note": "As the cell repeats, its added Ba atoms form an endless network of sites under 4 Å apart. Its own record lists a doubt.", "r²SCAN+rVV10": 2.27, "PBEsol": 1.87, "LDA": 1.85, "HSE06": 3.38, "dielectric-dependent hybrid": 3.33}, {"member": "SrVO₃", "note": "As the cell repeats, its added Ba atoms form an endless network of sites under 4 Å apart. Its own record lists a doubt.", "r²SCAN+rVV10": 2.36, "PBEsol": 1.95, "LDA": 1.93, "HSE06": 3.51, "dielectric-dependent hybrid": 3.55}], "agreement": {"margin": 0.02, "all methods": {"on_each_member's_sign": {"agree": 4, "disagree": 0}, "on_each_pair's_order": {"agree": 3, "disagree": 1, "too_close_to_tell": 2}}, "PBEsol against r²SCAN+rVV10": {"on_each_member's_sign": {"agree": 4, "disagree": 0}, "on_each_pair's_order": {"agree": 5, "disagree": 0, "too_close_to_tell": 1}, "mean_difference": -0.402, "mean_absolute_difference_as_percent_of_the_mean_size": 17.0, "mean_absolute_difference_in_changes_between_members_as_percent_of_their_mean_size": 4.7}, "LDA against r²SCAN+rVV10": {"on_each_member's_sign": {"agree": 4, "disagree": 0}, "on_each_pair's_order": {"agree": 3, "disagree": 0, "too_close_to_tell": 3}, "mean_difference": -0.455, "mean_absolute_difference_as_percent_of_the_mean_size": 19.2, "mean_absolute_difference_in_changes_between_members_as_percent_of_their_mean_size": 56.3}, "HSE06 against r²SCAN+rVV10": {"on_each_member's_sign": {"agree": 4, "disagree": 0}, "on_each_pair's_order": {"agree": 5, "disagree": 0, "too_close_to_tell": 1}, "mean_difference": 1.13, "mean_absolute_difference_as_percent_of_the_mean_size": 47.8, "mean_absolute_difference_in_changes_between_members_as_percent_of_their_mean_size": 29.7}, "dielectric-dependent hybrid against r²SCAN+rVV10": {"on_each_member's_sign": {"agree": 4, "disagree": 0}, "on_each_pair's_order": {"agree": 3, "disagree": 1, "too_close_to_tell": 2}, "mean_difference": 1.13, "mean_absolute_difference_as_percent_of_the_mean_size": 47.9, "mean_absolute_difference_in_changes_between_members_as_percent_of_their_mean_size": 93.7}}}]}